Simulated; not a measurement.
{"title": "Co-reactant's ligand exchange, on β-Si₃N₄(0001) with 6.0 NH₂ and 6.0 NH per nm²: first HfCp(NMe₂)₃ binds at N–H and loses NMe₂ as HNMe₂; and in this step NH₃ replaces the grafted group's NMe₂ with NH₂, releasing HNMe₂, helped by one NH₃ from the gas, which passes the proton on", "sort": "co-reactant's ligand exchange", "process": "Steps of this sort occur in a co-reactant's half-cycle of atomic layer deposition. These molecules and this surface are one of many combinations that were calculated for comparison, and need not be a working process.", "equation": "N–Hf(C₅H₅)(NMe₂)₂* + NH₃ + NH₃ → N–Hf(C₅H₅)(NH₂)(NMe₂)* + HNMe₂ + NH₃", "notation": "A star marks what is bound to the surface. The atoms before a grafted atom count the surface's hydrogens that its ligands have taken, and it may be bonded to more. Cp is cyclopentadienyl and NMe₂ is dimethylamido. Energies from the gas include the helping molecule's own adsorption.", "surface": "β-Si₃N₄(0001) with 6.0 NH₂ and 6.0 NH per nm², carrying the product of N–H* + HfCp(NMe₂)₃ → N–Hf(C₅H₅)(NMe₂)₂* + HNMe₂. Its Hf atom is bonded to one NH of the face's own", "molecules": ["HfCp(NMe₂)₃, (cyclopentadienyl)tris(dimethylamido)hafnium", "NH₃, ammonia", "HNMe₂, dimethylamine"], "series": [{"series": "on β-Si₃N₄(0001) with 6.0 NH₂ and 6.0 NH per nm²: first M(C₅H₅)(NMe₂)₃ binds at N–H and loses NMe₂ as HNMe₂; and in this step NH₃ replaces the grafted group's NMe₂ with NH₂, releasing HNMe₂, helped by one NH₃ from the gas, which passes the proton on", "what_changes": "the central atom M", "here": "Hf"}, {"series": "on β-Si₃N₄(0001) with 6.0 NH₂ and 6.0 NH per nm²: first a precursor of Hf binds at N–H and loses NMe₂ as HNMe₂; and in this step NH₃ replaces the grafted group's NMe₂ with NH₂, releasing HNMe₂, helped by one NH₃ from the gas, which passes the proton on", "what_changes": "the rest of the precursor", "here": "HfCp(NMe₂)₃"}, {"series": "on β-Si₃N₄(0001) with 6.0 NH₂ and 6.0 NH per nm²: first HfCp(NMe₂)₃ binds at N–H and loses NMe₂ as HNMe₂; and in this step NH₃ replaces the grafted group's NMe₂ with NH₂, releasing HNMe₂, with or without a helper, whose own adsorption counts in energies from the gas", "what_changes": "the helping molecule", "here": "one NH₃ from the gas, which passes the proton on"}], "method": {"slab": "The slab was cut from the bulk crystal, with five atomic planes. Its lowest layers are held at the bulk's places, and their cut bonds are capped with H. Its top was annealed with the learned potential PET-MAD-S 1.6, and r²SCAN+rVV10 then chose among several forms. The cell has r²SCAN+rVV10's own lattice constants. The crystal's own narrow channels run straight through the slab, to its held back. For this record DFT relaxed all but the 60 held atoms of the slab's 187 (HfSi₄₅C₉H₆₁N₇₁), in a periodic cell of 13.16 by 13.16 Å at 120° (1.50 nm²) that is 27.5 Å high.", "dft": "Plane-wave PAW DFT in our DFT code, with a cutoff of 510 eV (around which the plane waves fade out), the Γ point alone, Gaussian smearing of 0.01 eV and a dipole correction. Each gas is one molecule in a box, at the same cutoff. Structures were converged on r²SCAN+rVV10's own forces, to 0.03 eV/Å unless a doubt says otherwise, by our optimiser, in which a learned potential only chooses the next point. Each energy is then a single point with a search for lower electronic states, magnetic ones included. The values in HSE06-D3(BJ), rev-vdW-DF2, RPBE and ωB97M-V are such single points on r²SCAN+rVV10's structures, and not those methods' own minima or saddles. RPBE has no dispersion term, so can put a state that dispersion binds, as it does a large adsorbed molecule, far too high.", "search": "Paths were searched with the potential PET-MAD (PET-MAD-S 1.6, learned from r²SCAN without spin), with D3(BJ) added. From 2 choices of reacting atoms it relaxed 257 poses with the bonds half made, tried to climb from 36 of them to saddles, and drove the bonds from 20 other starts, and found 52 paths, repeats included. A second learned potential made 150 further searches for saddles and relaxed 200 poses of the adsorbed gas. The path that is given began as the second potential's proposal. 10 of the lowest paths were then tried in DFT. The record gives one that runs downhill from the gas if there is one, and otherwise the lowest, preferring those without side reactions. Each saddle has a negative curvature in DFT, and was followed down on both sides. A lower path, or another reaction altogether, may exist. Any barrier between the gas and the path's start wasn't searched for in DFT.", "zero_point_terms": "They are harmonic, from the vibrations of 18 atoms at and around the reacting bonds, with all the others held. Each is for r²SCAN+rVV10's own states, and needn't suit a method whose value is between others.", "warnings": "The optimiser's points go through the program's interface for dynamics, which can warn of a trajectory's energy whenever the search jumps to an unrelated structure. A real change of electronic state at a given structure shows against its single point, and is then listed as a doubt."}, "known_errors": ["This sort of step missed our check against measurements. Against 4 measured apparent activation energies, of silanes with silica's OH and of water with Al–CH₃, with zero-point terms added, r²SCAN+rVV10 was off by 0.27 eV on average (31% of their mean size), and too low in 2. On the same structures the error was 0.26 eV (30%) in HSE06-D3(BJ), 0.28 eV (33%) in rev-vdW-DF2, 0.48 eV (56%) in RPBE. Of 5 differences over 0.3 eV between those cases, r²SCAN+rVV10 had the right sign in 3, and was off by 0.45 eV (55%) on average. One reference was measured in supercritical CO₂, and one is our slope through two measured rates. No barrier of a metal precursor, or on a nitride, was checked. As a rough test of energies, one molecule's ligand exchanges in r²SCAN+rVV10 released this share of a whole cycle's measured heat, which includes the film's condensation: 72% for Al₂O₃.", "In 97 random steps of this kind, searched with one potential, a second search with twice the tries found a path more than 0.1 eV lower, or one with no barrier, in 16, where barriers averaged 0.9 eV. Three slower ones hadn't ended, and neither search can find a mechanism that wasn't among its routes.", "On our structures, mostly of non-metals, VASP's single points repeated 133 of r²SCAN+rVV10's barriers to 0.008 eV on average (1% of their mean size), and 159 reaction energies to 0.012 eV (1%). A finer k-mesh moved such values by under 0.01 eV on average (under 1%), and by 0.17 eV at most.", "Energies are electronic ones, extrapolated to no smearing, with no zero-point, thermal or entropy terms and no spin–orbit coupling. They hold for this slab and coverage, and the slab's size wasn't varied for this case."], "reacting_bonds": {"site_and_mechanism": "at the grafted Hf, with NH₃ passing the proton on", "bonds_to_form": ["H189–N192", "H193–N180", "Hf159–N188"], "bonds_to_break": ["N192–H193", "N188–H189"], "bonds_free_to_break_or_stay": ["Hf159–N180"]}, "outcome": "One saddle was found on the path.", "values": [{"quantity": "barrier", "definition": "The energy of the saddle less that of the adsorbed complex. The path itself starts 0.12 eV above the latter, and no barrier between those two was calculated.", "eV": {"r²SCAN+rVV10": 0.89, "HSE06-D3(BJ)": 0.98, "rev-vdW-DF2": 0.9, "RPBE": 1.24, "ωB97M-V": 1.04}, "agreement": "The slab's 4 methods with dispersion span 0.15 eV, or 17% of r²SCAN+rVV10's value.", "zero_point_term_to_add_eV": {"r²SCAN+rVV10": -0.08}}, {"quantity": "saddle's energy from the gas", "definition": "The energy of the saddle less that of the reactants apart. It's negative where the saddle lies below the gas's level.", "eV": {"r²SCAN+rVV10": 0.08, "HSE06-D3(BJ)": 0.21, "rev-vdW-DF2": 0.18, "RPBE": 1.18, "ωB97M-V": 0.26}, "agreement": "The slab's 4 methods with dispersion agree on the sign, and span 0.18 eV. RPBE, without dispersion, has the same sign as r²SCAN+rVV10.", "zero_point_term_to_add_eV": {"r²SCAN+rVV10": 0.07}}, {"quantity": "reverse barrier", "definition": "The energy of the saddle less that of the path's end.", "eV": {"r²SCAN+rVV10": 0.47, "HSE06-D3(BJ)": 0.5, "rev-vdW-DF2": 0.43, "RPBE": 0.59, "ωB97M-V": 0.64}, "agreement": "The slab's 4 methods with dispersion span 0.21 eV, or 45% of r²SCAN+rVV10's value.", "zero_point_term_to_add_eV": {"r²SCAN+rVV10": -0.15}}, {"quantity": "adsorption energy", "definition": "The energy of the adsorbed complex less that of the reactants apart. It's negative where the gas binds, before it reacts. Only places near the reacting sites were searched.", "eV": {"r²SCAN+rVV10": -0.8, "HSE06-D3(BJ)": -0.78, "rev-vdW-DF2": -0.72, "RPBE": -0.06, "ωB97M-V": -0.78}, "agreement": "The slab's 4 methods with dispersion agree on the sign, and span 0.08 eV, or 10% of r²SCAN+rVV10's value. RPBE, without dispersion, has the same sign as r²SCAN+rVV10.", "zero_point_term_to_add_eV": {"r²SCAN+rVV10": 0.15}}, {"quantity": "reaction energy", "definition": "The energy of the products apart less that of the reactants apart. It's negative where the step releases energy. The surface after was relaxed from this path's end, and may not be in its lowest form.", "eV": {"r²SCAN+rVV10": 0.1, "HSE06-D3(BJ)": 0.08, "rev-vdW-DF2": 0.08, "RPBE": -0.29, "ωB97M-V": 0.11}, "agreement": "The slab's 4 methods with dispersion agree on the sign, and span 0.03 eV. RPBE, without dispersion, has the opposite sign to r²SCAN+rVV10.", "zero_point_term_to_add_eV": {"r²SCAN+rVV10": 0.02}}, {"quantity": "reaction energy to the lowest product found", "definition": "The same equation's energy, to the lowest product of a separate search over sites and conformers, which a learned potential proposed and DFT relaxed. No path to that product was calculated. This case's series take this value. Its route or site, before it relaxed: at the grafted Hf, with NH₃ passing the proton on. In it Hf159 is bonded to N188, N134, N180, C160, C164, C163, C161 and C162; N188 is bonded to H191, H190 and Hf159.", "eV": {"r²SCAN+rVV10": -0.15, "HSE06-D3(BJ)": -0.18, "rev-vdW-DF2": -0.17, "RPBE": -0.56, "ωB97M-V": -0.13}, "agreement": "The slab's 4 methods with dispersion agree on the sign, and span 0.05 eV, or 33% of r²SCAN+rVV10's value. RPBE, without dispersion, has the same sign as r²SCAN+rVV10."}, {"quantity": "reaction energy before anything leaves", "definition": "The energy of the path's end less that of the reactants apart.", "eV": {"r²SCAN+rVV10": -0.38, "HSE06-D3(BJ)": -0.29, "rev-vdW-DF2": -0.25, "RPBE": 0.6, "ωB97M-V": -0.38}, "agreement": "The slab's 4 methods with dispersion agree on the sign, and span 0.13 eV, or 34% of r²SCAN+rVV10's value. RPBE, without dispersion, has the opposite sign to r²SCAN+rVV10.", "zero_point_term_to_add_eV": {"r²SCAN+rVV10": 0.21}}, {"quantity": "desorption energy of what leaves", "definition": "The energy of the products apart less that of the path's end. It includes the surface's relaxation afterwards, and no barrier to it was searched for.", "eV": {"r²SCAN+rVV10": 0.48, "HSE06-D3(BJ)": 0.37, "rev-vdW-DF2": 0.33, "RPBE": -0.88, "ωB97M-V": 0.49}, "agreement": "The slab's 4 methods with dispersion agree on the sign, and span 0.16 eV, or 33% of r²SCAN+rVV10's value. RPBE, without dispersion, has the opposite sign to r²SCAN+rVV10.", "zero_point_term_to_add_eV": {"r²SCAN+rVV10": -0.19}}], "rate_constants": {"about": "log₁₀ of rates in s⁻¹ over one saddle at one site, by harmonic transition-state theory. Each takes its method's energies, and r²SCAN+rVV10's quantum vibrations of the atoms that the zero-point terms cover, with those under 50 cm⁻¹ raised to that. The spread is that of the methods with dispersion. It isn't the whole error, since tunnelling, other paths, anharmonic motion and the other atoms' entropy are left out. None is given where a barrier is too low for the theory, or from a molecule that the method binds by under 3kT. They haven't been checked against measurements, and aren't rates of growth or etching.", "tables": [{"of": "From the adsorbed complex over the saddle. The molecule can desorb instead, so this doesn't rank gases by how readily they react.", "rates": [{"celsius": 100, "log10_per_second": {"r²SCAN+rVV10": 0.3, "HSE06-D3(BJ)": -1.0, "rev-vdW-DF2": 0.1, "RPBE": null, "ωB97M-V": -1.8}, "spread_in_decades": 2.1}, {"celsius": 200, "log10_per_second": {"r²SCAN+rVV10": 2.4, "HSE06-D3(BJ)": 1.4, "rev-vdW-DF2": 2.3, "RPBE": null, "ωB97M-V": 0.8}, "spread_in_decades": 1.6}, {"celsius": 300, "log10_per_second": {"r²SCAN+rVV10": 3.8, "HSE06-D3(BJ)": 3.0, "rev-vdW-DF2": 3.7, "RPBE": null, "ωB97M-V": 2.5}, "spread_in_decades": 1.3}, {"celsius": 400, "log10_per_second": {"r²SCAN+rVV10": 4.8, "HSE06-D3(BJ)": 4.0, "rev-vdW-DF2": 4.6, "RPBE": null, "ωB97M-V": 3.6}, "spread_in_decades": 1.2}]}, {"of": "Backwards from the path's end over the saddle. The molecule can desorb instead, so this doesn't rank gases by how readily they react.", "rates": [{"celsius": 100, "log10_per_second": {"r²SCAN+rVV10": 7.5, "HSE06-D3(BJ)": 7.0, "rev-vdW-DF2": 8.0, "RPBE": null, "ωB97M-V": 5.1}, "spread_in_decades": 2.9}, {"celsius": 200, "log10_per_second": {"r²SCAN+rVV10": 8.4, "HSE06-D3(BJ)": 8.0, "rev-vdW-DF2": 8.7, "RPBE": null, "ωB97M-V": 6.5}, "spread_in_decades": 2.2}, {"celsius": 300, "log10_per_second": {"r²SCAN+rVV10": 8.9, "HSE06-D3(BJ)": 8.6, "rev-vdW-DF2": null, "RPBE": null, "ωB97M-V": 7.4}}, {"celsius": 400, "log10_per_second": {"r²SCAN+rVV10": 9.3, "HSE06-D3(BJ)": 9.0, "rev-vdW-DF2": null, "RPBE": null, "ωB97M-V": 8.0}}]}]}, "states": {"about": "All of these are r²SCAN+rVV10's, unless a key names another method. An atom's number is its place in the cell, and a bonded neighbour is any atom within about 1.3 times the sum of the covalent radii, which at a saddle can be a mere contact. Energies count from the surface before the step, with any arriving gas far away. An imaginary wavenumber is from DFT's curvature along a direction that the optimiser's model gave, so its size is a lower limit. Stiff vibrations are the harmonic ones above 1300 cm⁻¹, of the atoms around the reacting bonds alone. A slab's gap and edges are those of the whole thin slab at its k-points, surface states and underside included, so they aren't the material's own. Where a molecule has no bound empty level, its LUMO is a state of its box. The dipole is the whole cell's, and is positive where its positive end is on top.", "in_order": [{"state": "the surface before the step", "is": "a minimum", "lengths_Å": {"Hf159–N180": 2.04}, "bonded_neighbours_Å": {"Hf159": "N180 2.04, N134 2.06, N171 2.07, C163 2.53, C164 2.54, C162 2.55, C160 2.55, C161 2.56", "N180": "C181 1.45, C179 1.45, Hf159 2.04"}, "bader_charges_e": {"Hf159": 2.38, "N180": -1.26}, "gap_eV": {"r²SCAN+rVV10": 3.46, "HSE06-D3(BJ)": 4.16}, "band_edges_from_the_vacuum_eV": {"r²SCAN+rVV10": {"highest_filled": -4.3, "lowest_empty": -0.84}, "HSE06-D3(BJ)": {"highest_filled": -4.88, "lowest_empty": -0.72}}, "dipole_e_Å": 0.72}, {"state": "the first arriving gas", "is": "a molecule of NH₃", "lengths_Å": {"N188–H189": 1.01}, "stiff_vibrations_per_cm": [1669, 1671, 3472, 3592, 3593], "bonded_neighbours_Å": {"N188": "H190 1.01, H189 1.01, H191 1.01", "H189": "N188 1.01"}, "bader_charges_e": {"N188": -1.05, "H189": 0.35}, "homo_lumo_gap_eV": {"r²SCAN+rVV10": 6.23, "HSE06-D3(BJ)": 6.76}}, {"state": "the second arriving gas", "is": "a molecule of NH₃", "lengths_Å": {"N192–H193": 1.01}, "stiff_vibrations_per_cm": [1669, 1671, 3472, 3592, 3593], "bonded_neighbours_Å": {"N192": "H194 1.01, H193 1.01, H195 1.01", "H193": "N192 1.01"}, "bader_charges_e": {"N192": -1.05, "H193": 0.35}, "homo_lumo_gap_eV": {"r²SCAN+rVV10": 6.23, "HSE06-D3(BJ)": 6.76}}, {"state": "the adsorbed complex", "is": "a minimum off the path, the lowest that was found with the gas whole, which may lie at another site", "energy_eV": -0.8, "lengths_Å": {"H189–N192": 3.59, "N192–H193": 1.02, "N188–H189": 1.01, "H191–N133": 2.2, "N192–H145": 2.21}, "bonded_neighbours_Å": {"N133": "H138 1.01, H136 1.01, Si85 1.72", "H145": "N141 1.02", "N188": "H189 1.01, H190 1.02, H191 1.02", "H189": "N188 1.01", "H191": "N188 1.02", "N192": "H194 1.01, H195 1.02, H193 1.02", "H193": "N192 1.02"}, "bader_charges_e": {"N133": -1.6, "H145": 0.41, "N188": -1.11, "H189": 0.35, "H191": 0.4, "N192": -1.11, "H193": 0.41, "sum over the atoms from the gas": 0.0}, "gap_eV": {"r²SCAN+rVV10": 3.43, "HSE06-D3(BJ)": 4.06}, "dipole_e_Å": 0.79}, {"state": "the path's start", "is": "a minimum", "energy_eV": -0.68, "lengths_Å": {"H189–N192": 2.09, "H193–N180": 2.11, "Hf159–N188": 2.42, "N192–H193": 1.03, "N188–H189": 1.02, "Hf159–N180": 2.14}}, {"state": "the saddle", "is": "a saddle", "energy_eV": 0.08, "lengths_Å": {"H189–N192": 1.44, "H193–N180": 1.11, "Hf159–N188": 2.29, "N192–H193": 1.57, "N188–H189": 1.19, "Hf159–N180": 2.35}, "angles_deg": {"H193–N192–H189": 73, "N188–H189–N192": 165, "N192–H193–N180": 167, "Hf159–N180–H193": 104, "H189–N188–Hf159": 112, "N180–Hf159–N188": 72}, "imaginary_wavenumber_per_cm": 528, "bonded_neighbours_Å": {"Hf159": "N171 2.09, N134 2.11, N188 2.29, N180 2.35, C161 2.48, C160 2.50, C162 2.51, C164 2.55, C163 2.57", "N180": "H193 1.11, C179 1.47, C181 1.48, Hf159 2.35", "N188": "H191 1.02, H190 1.02, H189 1.19, Hf159 2.29", "H189": "N188 1.19", "N192": "H195 1.01, H194 1.02", "H193": "N180 1.11"}, "bader_charges_e": {"Hf159": 2.42, "N180": -1.17, "N188": -1.29, "H189": 0.51, "N192": -1.25, "H193": 0.49}, "gap_eV": {"r²SCAN+rVV10": 3.28, "HSE06-D3(BJ)": 3.93}, "dipole_e_Å": 0.4}, {"state": "the path's end", "is": "a minimum", "energy_eV": -0.38, "lengths_Å": {"H189–N192": 1.04, "H193–N180": 1.03, "Hf159–N188": 2.16, "N192–H193": 2.09, "N188–H189": 1.98, "Hf159–N180": 2.45}, "bonded_neighbours_Å": {"Hf159": "N134 2.10, N171 2.11, N188 2.16, N180 2.45, C161 2.49, C160 2.50, C162 2.54, C164 2.56, C163 2.58", "N180": "H193 1.03, C179 1.47, C181 1.48, Hf159 2.45", "N188": "H191 1.02, H190 1.02, Hf159 2.16", "H189": "N192 1.04", "N192": "H195 1.01, H194 1.01, H189 1.04", "H193": "N180 1.03"}, "bader_charges_e": {"Hf159": 2.43, "N180": -1.1, "N188": -1.33, "H189": 0.43, "N192": -1.15, "H193": 0.43}, "gap_eV": {"r²SCAN+rVV10": 3.49, "HSE06-D3(BJ)": 3.99}, "dipole_e_Å": 0.77}, {"state": "the surface after the step", "is": "a minimum", "lengths_Å": {"Hf159–N188": 2.04}, "stiff_vibrations_per_cm": [1550, 3518, 3627], "bonded_neighbours_Å": {"Hf159": "N188 2.04, N134 2.05, N171 2.05, C160 2.48, C161 2.48, C162 2.54, C164 2.54, C163 2.58, C170 2.87", "N188": "H191 1.01, H190 1.01, Hf159 2.04"}, "bader_charges_e": {"Hf159": 2.39, "N188": -1.32}, "gap_eV": {"r²SCAN+rVV10": 3.61, "HSE06-D3(BJ)": 4.12}, "band_edges_from_the_vacuum_eV": {"r²SCAN+rVV10": {"highest_filled": -4.3, "lowest_empty": -0.69}, "HSE06-D3(BJ)": {"highest_filled": -4.88, "lowest_empty": -0.76}}, "dipole_e_Å": 0.72}, {"state": "the first leaving gas", "is": "a molecule of C₂H₇N", "lengths_Å": {"H193–N180": 1.01}, "bonded_neighbours_Å": {"N180": "H193 1.01, C179 1.45, C181 1.45", "H193": "N180 1.01"}, "bader_charges_e": {"N180": -1.03, "H193": 0.34}, "homo_lumo_gap_eV": {"r²SCAN+rVV10": 5.15, "HSE06-D3(BJ)": 5.6}}, {"state": "the second leaving gas", "is": "a molecule of NH₃", "lengths_Å": {"H189–N192": 1.01}, "stiff_vibrations_per_cm": [1670, 1671, 3473, 3593, 3594], "bonded_neighbours_Å": {"H189": "N192 1.01", "N192": "H189 1.01, H195 1.01, H194 1.01"}, "bader_charges_e": {"H189": 0.35, "N192": -1.05}, "homo_lumo_gap_eV": {"r²SCAN+rVV10": 6.23, "HSE06-D3(BJ)": 6.76}}]}, "structures": {"about": "Positions in Å of the reacting groups and the atoms that hold them, with the vacuum along +z. The slab is periodic in its plane, so two bonded atoms may be printed a cell apart. The minima and saddles are r²SCAN+rVV10's.", "the path's start": "Hf159 2.04 9.15 16.68; C179 0.40 8.58 19.33; N180 0.77 8.08 18.02; C181 -0.25 7.16 17.56; H182 0.24 7.75 20.04; H183 1.17 9.22 19.74; H184 -0.55 9.15 19.32; H185 -0.09 6.85 16.53; H186 -1.26 7.62 17.60; H187 -0.31 6.25 18.18; N188 2.48 6.81 16.21; H189 2.64 6.30 17.09; H190 1.71 6.33 15.73; H191 3.29 6.64 15.63; N192 2.37 5.64 19.05; H193 1.85 6.51 18.92; H194 1.69 4.90 19.21; H195 2.92 5.71 19.90", "the saddle": "Hf159 2.15 9.05 16.64; C179 0.58 8.48 19.50; N180 0.94 7.83 18.24; C181 -0.23 7.09 17.73; H182 0.08 7.77 20.17; H183 1.47 8.83 20.01; H184 -0.09 9.33 19.33; H185 -0.06 6.74 16.71; H186 -1.12 7.73 17.73; H187 -0.43 6.22 18.36; N188 2.50 6.83 16.26; H189 2.64 6.22 17.27; H190 1.75 6.35 15.74; H191 3.32 6.67 15.68; N192 2.54 5.72 18.61; H193 1.64 7.01 18.52; H194 2.07 4.83 18.71; H195 3.38 5.65 19.17", "the path's end": "Hf159 2.21 8.98 16.63; C179 0.51 8.51 19.56; N180 0.92 7.80 18.34; C181 -0.21 6.98 17.86; H182 0.08 7.82 20.29; H183 1.37 9.00 20.01; H184 -0.23 9.27 19.31; H185 0.05 6.50 16.92; H186 -1.08 7.61 17.70; H187 -0.47 6.21 18.59; N188 2.49 6.86 16.35; H189 2.82 5.73 17.94; H190 1.76 6.34 15.86; H191 3.32 6.68 15.79; N192 2.75 5.38 18.91; H193 1.64 7.12 18.62; H194 2.29 4.48 18.88; H195 3.69 5.22 19.26"}, "run_times": ["search for the lowest product with the learned potential PET-MAD and D3(BJ), 2 runs (195 to 197 atoms): 810 to 811 s each on 16 vCPUs (Intel Xeon).", "first guesses at the step's saddles with the learned potential PET-MAD and D3(BJ), 2 runs (195 to 197 atoms): 695 to 929 s each on 16 vCPUs (AMD EPYC, Intel Xeon).", "relaxations with a learned potential, and not DFT, 3 runs (181 to 195 atoms): 50 to 82 s each on one shared H100.", "checks of the proposed structures with the learned potential PET-MAD and D3(BJ), 3 runs (195 to 197 atoms): 87 to 775 s each on 8 vCPUs (AMD EPYC).", "r²SCAN+rVV10 relaxation in our DFT code, with the learned potential PET-MAD choosing the steps, 16 runs (159 to 195 atoms): 34 to 254 s each on 16 vCPUs (AMD EPYC).", "r²SCAN+rVV10 single point in our DFT code, with a search for lower electronic states, 19 runs (159 to 195 atoms): 48 to 158 s each on 16 vCPUs (AMD EPYC, Intel Xeon).", "r²SCAN+rVV10 relaxation of a molecule in our DFT code, with the learned potential PET-MAD choosing the steps (38 atoms): 113 s on 16 vCPUs (AMD EPYC).", "r²SCAN+rVV10 single point of a molecule in our DFT code, with a search for lower electronic states (38 atoms): 42 s on 16 vCPUs (AMD EPYC).", "search for the step's paths with the learned potential PET-MAD and D3(BJ) (195 atoms): 13,230 s on 16 vCPUs (AMD EPYC).", "searches for saddles and their ends with a learned potential, and not DFT, 3 runs (195 atoms): 34 to 449 s each on one shared H100.", "turning groups about their bonds, with no energies: 6 s on 4 vCPUs (AMD EPYC).", "r²SCAN+rVV10 relaxation of a molecule in our DFT code, with the learned potential PET-MAD choosing the steps, 4 runs (4 to 10 atoms): 14 to 31 s each on 8 vCPUs (AMD EPYC).", "r²SCAN+rVV10 single point of a molecule in our DFT code, with a search for lower electronic states, 4 runs (4 to 10 atoms): 14 to 29 s each on 8 vCPUs (AMD EPYC).", "r²SCAN+rVV10 search for saddles and their ends in our DFT code, with the learned potential PET-MAD choosing the steps (195 atoms): 2,292 s on 16 vCPUs (AMD EPYC).", "rev-vdW-DF2 single point in our DFT code, with a search for lower electronic states, 2 runs (181 to 187 atoms): 74 to 79 s each on 16 vCPUs (AMD EPYC, Intel Xeon).", "RPBE single point in our DFT code, with a search for lower electronic states, 2 runs (181 to 187 atoms): 39 to 59 s each on 16 vCPUs (AMD EPYC).", "HSE06-D3(BJ) single point in our DFT code, with a search for lower electronic states, 2 runs (181 to 187 atoms): 15 to 21 s each on one H200.", "ωB97M-V single point in our DFT code, with a search for lower electronic states, 2 runs (181 to 187 atoms): 28 to 38 s each on one H200.", "rev-vdW-DF2 single point of a molecule in our DFT code, with a search for lower electronic states, 3 runs (4 to 10 atoms): 11 to 22 s each on 8 vCPUs (AMD EPYC).", "RPBE single point of a molecule in our DFT code, with a search for lower electronic states, 3 runs (4 to 10 atoms): 7 to 10 s each on 8 vCPUs (AMD EPYC).", "HSE06-D3(BJ) single point of a molecule in our DFT code, with a search for lower electronic states, 3 runs (4 to 10 atoms): 11 to 26 s each on 8 vCPUs (AMD EPYC).", "ωB97M-V single point of a molecule in our DFT code, with a search for lower electronic states, 3 runs (4 to 10 atoms): 38 to 49 s each on 8 vCPUs (AMD EPYC).", "rev-vdW-DF2 single points on 4 structures in our DFT code, with a search for lower electronic states (195 atoms): 292 s on 16 vCPUs (AMD EPYC).", "RPBE single points on 4 structures in our DFT code, with a search for lower electronic states (195 atoms): 223 s on 16 vCPUs (AMD EPYC).", "HSE06-D3(BJ) single points on 4 structures in our DFT code, with a search for lower electronic states (195 atoms): 67 s on one H200.", "ωB97M-V single points on 4 structures in our DFT code, with a search for lower electronic states (195 atoms): 123 s on one H200.", "r²SCAN+rVV10 force constants by finite differences in our DFT code, 5 runs (181 to 195 atoms): 351 to 1,435 s each on 16 vCPUs (AMD EPYC).", "r²SCAN+rVV10 force constants by finite differences in our DFT code, 3 runs (4 to 10 atoms): 47 to 152 s each on 8 vCPUs (AMD EPYC)."]}